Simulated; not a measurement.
{"formula": "GaAlF6", "space_group": "R-3", "property": "elastic stiffness", "method": {"name": "r²SCAN, from the stresses under strains of about 1% with the atoms relaxed, at 0 K", "program": "dft", "known_error": "In our tests of r²SCAN on semiconductors and insulators without moments, the bulk modulus was typically 6% from the measured one (167 crystals), and the shear modulus 4%, mostly too high (57)."}, "notes": ["The constants are the independent ones, in Voigt's notation, with x along a and y in the plane of a and b.", "The first three moduli are a polycrystal's, as Hill's means of Reuss's and Voigt's bounds, and they give the sound speeds and the Debye temperature. The hydrostatic bulk modulus is a single crystal's, in the limit of zero pressure. The minimum conductivity is Cahill's estimate of what vibrations alone would carry in the same solid fully disordered, at high temperature, and isn't the crystal's.", "An elastically stable crystal can still have unstable vibrations.", "The remaining notes are on the crystal's structure and ground state.", "The gap of a halide in r²SCAN is typically 25 to 35% too narrow, by our tests."], "caution": "Some of these results are doubtful; see the notes after them.", "values": {"bulk_modulus_GPa": 44.5, "shear_modulus_GPa": 59.1, "young_modulus_GPa": 123, "poisson_ratio": 0.04, "elastically_stable": true, "elastic_constants_GPa": {"C11": 105, "C12": -31.1, "C13": 37.8, "C33": 167, "C44": 81.1, "C14": -33.2, "C15": -4.8}, "density_g_per_cm3": 3.94, "hydrostatic_bulk_modulus_GPa": 37.1, "bulk_modulus_bounds_GPa": [37.1, 51.9], "shear_modulus_bounds_GPa": [49.8, 68.3], "universal_anisotropy_index": 2.2, "bulk_over_shear_modulus": 0.75, "young_moduli_along_x_y_z_GPa": [74.9, 74.9, 128], "linear_compressibilities_along_x_y_z_per_TPa": [13.5, 13.5, -0.14], "longitudinal_sound_speed_km_per_s": 5.59, "transverse_sound_speed_km_per_s": 3.87, "mean_sound_speed_km_per_s": 4.21, "debye_temperature_K": 562, "minimum_lattice_thermal_conductivity_W_per_m_K": 1.5}, "structure": {"cell": {"a": 4.903, "c": 12.792}, "sites": [["Ga", "3a", 0, 0, 0], ["Al", "3b", 0, 0, 0.5], ["F", "18f", 0.0082, 0.3986, 0.2481]], "relaxed_in": "r²SCAN", "starting_structure": "a calculated one from the Alexandria database"}, "ground_state": {"method": "r²SCAN", "program": "dft", "energy_above_hull_meV_per_atom": 4, "magnetic_order": "none"}, "notes_on_the_results": {"notes": ["The crystal is so anisotropic that its polycrystal's moduli are only a rough guide."]}, "run_times": {"this_property": ["r²SCAN relaxation in a fixed cell for the elastic constants, 4 runs (8 atoms, 6×6×6 k-mesh, 4 steps): 11 to 13 s each on 16 vCPUs (AMD EPYC), summing to 48 s.", "r²SCAN relaxation in a fixed cell for the elastic constants (8 atoms, 6×6×6 k-mesh, 1 step): 6 s on 4 vCPUs (AMD EPYC).", "Together these used 13 vCPU-minutes."]}}